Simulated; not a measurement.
{"formula": "WAl4", "space_group": "Cm", "property": "relaxed structure and ground state", "method": {"name": "optB86b-vdW", "program": "VASP 6.6.1", "in_general": "The crystal is relaxed with density functional theory in VASP, a plane-wave PAW code, using optB86b-vdW, a nonlocal van der Waals functional, with spin. DFT starts from a learned potential's guess (PET-MAD or PET-OMat) where that lies near the starting structure, and from the starting structure too where the guess goes far. A few collinear magnetic orders are tried wherever a moment survives, and the relaxation keeps the starting symmetry unless such an order lowers it. All this is at 0 K, for perfectly ordered crystals, without zero-point energy, spin–orbit coupling or a Hubbard U. VASP gives the energies, forces and stresses, and our own optimiser moves the atoms and the cell, with the stress corrected for the finite cutoff."}, "values": {"volume_Å3_per_atom": 16.05, "density_g_per_cm3": 6.04, "formation_energy_eV_per_atom": -0.146, "band_gap_eV": 0.0, "magnetic_order": "none"}, "structure": {"cell": {"a": 5.265, "b": 17.77, "c": 5.227, "beta": 100.02}, "sites": [["W", "2a", 0, 0, 0], ["W", "4b", 0.1607, 0.3633, 0.662], ["Al", "2a", 0.4865, 0, 0.8406], ["Al", "2a", 0.8443, 0, 0.4809], ["Al", "4b", 0.1757, 0.1183, 0.7772], ["Al", "4b", 0.306, 0.2354, 0.4098], ["Al", "4b", 0.3086, 0.3767, 0.1851], ["Al", "4b", 0.331, 0.0771, 0.3054], ["Al", "4b", 0.4668, 0.25, 0.9206]], "relaxed_in": "optB86b-vdW", "starting_structure": "a calculated one from the Materials Project", "before_relaxation": {"space_group": "Cm", "cell": {"a": 5.238, "b": 17.684, "c": 5.199, "beta": 99.7}, "sites": [["W", "2a", 0, 0, 0], ["W", "4b", 0.1607, 0.3634, 0.6632], ["Al", "2a", 0.486, 0, 0.8409], ["Al", "2a", 0.8436, 0, 0.4792], ["Al", "4b", 0.1753, 0.1183, 0.7773], ["Al", "4b", 0.2987, 0.2342, 0.4128], ["Al", "4b", 0.3148, 0.3754, 0.1868], ["Al", "4b", 0.3345, 0.077, 0.3039], ["Al", "4b", 0.4672, 0.2497, 0.9216]]}}, "notes_on_the_results": {"notes": ["Relaxed WAl₄: space group Cm, 15 atoms in the primitive cell, 16.05 Å³ per atom, 6.04 g/cm³", "Neighbours: W1 has 10 Al at 2.55 to 2.83 Å and 2 W at 3.33 Å. W2 has 11 Al at 2.55 to 2.84 Å and 1 W at 3.33 Å. Al1 and Al2 have 9 Al at 2.65 to 3.18 Å and 4 W at 2.69 to 2.84 Å. Al3 and Al5 have 3 W at 2.65 to 2.75 Å and 8 Al at 2.65 to 3.14 Å. Al4 has 8 Al at 2.67 to 2.99 Å and 2 W at 2.73 and 2.80 Å. Al6 has 2 W at 2.55 Å and 10 Al at 2.74 to 3.18 Å [distorted icosahedron]. Al7 has 9 Al at 2.63 to 3.06 Å and 2 W at 2.72 and 2.78 Å.", "Formation energy: −0.146 eV per atom, from bcc W (space group Im-3m) and fcc Al (space group Fm-3m).", "Magnetism: no moments survive from a start with parallel spins.", "Band gap (optB86b-vdW): none, so it is a metal. The density of states at the Fermi level, averaged over about 0.1 eV, is 0.38 per eV per atom."]}, "run_times": {"this_calculation": ["VASP, optB86b-vdW single point, 2 runs (15 atoms): 38 s (20 k-points, spin-polarised, light settings) and 86 s (224 k-points) on 32 vCPUs (AMD EPYC).", "The learned potential PET-OMat, finite-difference Hessian to precondition DFT's relaxation (15 atoms): 14 s on 4 vCPUs (AMD EPYC).", "VASP, optB86b-vdW relaxation (15 atoms, 108 k-points, 5 steps): 6.7 min on 32 vCPUs (Intel Xeon).", "VASP, optB86b-vdW single point with band energies (15 atoms, 224 k-points, bands at 172 k-points): 2.2 min on 32 vCPUs (AMD EPYC).", "Together these used 5.9 vCPU-hours."]}}